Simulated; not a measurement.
{"formula": "Sc2Pt7Al12", "space_group": "P-6", "property": "relaxed structure and formation energy", "method": {"name": "r²SCAN", "program": "dft", "known_error": "On alloys and other crystals with few anions or none in our tests, it missed measured formation enthalpies by 0.05 eV per atom and volumes by 1.5% on average. Its competing phases and elements may have used any of our builds. Put on one zero, their energies agreed within 0.13 meV per atom in nine of ten, but about one magnetic run in fifty ended in another state."}, "notes": ["A learned potential took the relaxation's first steps, and DFT finished it. No distortion of lower symmetry was looked for, except any that an order of spins or orbitals brings, so the crystal may be unstable against one.", "The values with spin–orbit coupling rest on a further run, with no atom moved. All the others leave it out.", "The hull is built from a list of measured and predicted phases of these elements, in the same method. Most of those were relaxed by a learned potential and then loosely by DFT, which in a few left the potential's cell as it was.", "In our tests the cohesive energies of 22 transition metals missed by 0.4 eV per atom on average, and a compound carries its elements' errors in proportion.", "The states at the Fermi level are averaged over about 0.1 eV.", "A label such as Sc1 counts that element's sites, in the structure's order.", "The formation energy is relative to hcp Sc (ferromagnetic in r²SCAN, unlike the real metal; the moments lower that metal by about 40 meV per Sc atom), fcc Pt and fcc Al.", "Our list of phases has no other structure of this formula, so none was compared."], "structure": {"cell": {"a": 10.547, "c": 3.553}, "sites": [["Sc", "1a", 0, 0, 0], ["Sc", "1d", "1/3", "2/3", 0.5], ["Pt", "1e", "2/3", "1/3", 0], ["Pt", "3j", 0.0774, 0.462, 0], ["Pt", "3k", 0.2459, 0.2048, 0.5], ["Al", "3j", 0.1116, 0.7172, 0], ["Al", "3j", 0.393, 0.1691, 0], ["Al", "3k", 0.0503, 0.2766, 0.5], ["Al", "3k", 0.5197, 0.417, 0.5]], "relaxed_in": "r²SCAN", "before_relaxation": {"source": "a calculated one from the Alexandria database", "space_group": "P-6", "cell": {"a": 10.734, "c": 3.469}, "sites": [["Sc", "1a", 0, 0, 0], ["Sc", "1d", "1/3", "2/3", 0.5], ["Pt", "1e", "2/3", "1/3", 0], ["Pt", "3j", 0.0784, 0.4629, 0], ["Pt", "3k", 0.246, 0.2037, 0.5], ["Al", "3j", 0.1136, 0.7157, 0], ["Al", "3j", 0.3955, 0.1671, 0], ["Al", "3k", 0.0507, 0.2727, 0.5], ["Al", "3k", 0.5177, 0.4155, 0.5]]}}, "values": {"formation_energy_eV_per_atom": -0.973, "energy_above_hull_meV_per_atom": 88, "cohesive_energy_eV_per_atom": 5.3, "band_gap_eV": 0.0, "states_at_fermi_level_per_eV_per_atom": 0.33, "unenhanced_sommerfeld_coefficient_mJ_per_K2_per_mol_of_atoms": 0.78, "density_g_per_cm3": 8.63, "volume_Å3_per_atom": 16.3, "magnetic_order": "none", "formation_energy_with_spin_orbit_eV_per_atom": -0.965, "band_gap_with_spin_orbit_eV": 0.0, "states_at_fermi_level_with_spin_orbit_per_eV_per_atom": 0.33, "dimensions_of_bonding": 3, "is_polar": false, "nearest_neighbours_Å": {"Pt–Al": 2.51, "Sc–Pt": 2.99}, "neighbours": {"Sc1": "6 Pt at 2.99 Å, 6 Al at 3.22 Å and 2 Sc at 3.55 Å", "Sc2": "6 Pt at 3.05 Å, 6 Al at 3.19 Å and 2 Sc at 3.55 Å", "Pt1": "9 Al (3 at 2.52 and 6 at 2.78 Å)", "Pt2": "7 Al at 2.53 to 2.68 Å and 2 Sc at 3.05 Å", "Pt3": "7 Al at 2.51 to 2.62 Å and 2 Sc at 2.99 Å", "Al1": "4 Pt (1 at 2.53, 2 at 2.56 and 1 at 2.60 Å), 5 Al (2 at 2.77, 2 at 2.98 and 1 at 3.12 Å) and 2 Sc at 3.19 Å", "Al2": "4 Pt (2 at 2.51, 1 at 2.52 and 1 at 2.56 Å) and 6 Al (2 at 2.74, 2 at 2.88 and 2 at 3.01 Å)", "Al3": "4 Pt (1 at 2.53, 2 at 2.55 and 1 at 2.59 Å), 4 Al (2 at 2.74 and 2 at 2.77 Å) and 2 Sc at 3.22 Å", "Al4": "5 Pt (1 at 2.62, 2 at 2.68 and 2 at 2.78 Å) and 6 Al (2 at 2.88, 2 at 2.98 and 2 at 3.01 Å)"}, "shortest_distances_of_other_pairs_Å": {"Pt–Pt": 3.55}, "lowest_mixture_of_other_formulas": [{"formula": "Pt2Al3", "space_group": "P-3m1", "share_of_atoms": 0.425, "formation_energy_eV_per_atom": -1.083, "structure_is_from": "the Materials Project"}, {"formula": "Sc2Pt6Al15", "space_group": "Cmcm", "share_of_atoms": 0.391, "formation_energy_eV_per_atom": -0.96, "structure_is_from": "OQMD"}, {"formula": "ScPtAl", "space_group": "Pnma", "share_of_atoms": 0.184, "formation_energy_eV_per_atom": -1.232, "structure_is_by_analogy": true}], "energy_above_that_mixture_meV_per_atom": 88}, "notes_on_the_results": {"notes": ["No lower state came from starting with parallel or opposed spins."]}, "run_times": {"relaxation_and_ground_state": ["The learned potential PET-MAD, first guess at the structure, which DFT may not use (21 atoms): 13 s on 4 vCPUs (AMD EPYC).", "r²SCAN single point, 2 runs (21 atoms): 24 s (160 k-points, light settings) and 51 s (63 k-points, spin-polarised) on 4 vCPUs (Intel Xeon).", "r²SCAN single point, 7 runs: from 16 s (21 atoms, 160 k-points, spin-polarised, light settings) to 2.1 min (42 atoms, 80 k-points, spin-polarised, light settings) on 16 vCPUs (Intel Xeon), summing to 4.7 min.", "r²SCAN relaxation (21 atoms, 176 k-points, 9 steps): 35 s on 16 vCPUs (Intel Xeon).", "r²SCAN single point with band energies (21 atoms, 176 k-points, bands at 122 k-points): 29 s on 16 vCPUs (Intel Xeon).", "r²SCAN single point with density of states (21 atoms, 72 k-points, 576-point k-mesh for the density of states): 46 s on 16 vCPUs (Intel Xeon).", "r²SCAN+SOC single point with density of states (21 atoms, 72 k-points, 576-point k-mesh for the density of states): 98 s on 16 vCPUs (Intel Xeon).", "Together these used 2.3 vCPU-hours."]}}